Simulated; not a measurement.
{"formula": "Ag(C6H4N2)2(NO3)", "space_group": "C2", "property": "effective masses", "method": {"name": "r²SCAN+rVV10 without spin–orbit coupling or phonons, as the bare bands' conductivity masses, averaged over each edge's carriers at 300 K", "program": "The DFT code and BoltzTraP2 26.3.1", "known_error": "We have no test on bands as narrow as its holes', whose masses depend strongly on the functional, and whose real carriers often hop as small polarons, while in our tests the electrons' masses of 12 semiconductors were 8% off HSE06's."}, "notes": ["A carrier's mass is the harmonic mean over directions.", "The distance to the next band is the least at one k-point, among the states within 0.1 eV of the edge.", "Values are capped at 50 mₑ. A heavier mass is only rough, and the interpolation's noise can make it far too light.", "Coordinates of k are in the reciprocal axes of the conventional cell.", "The remaining notes are on the crystal's structure and ground state.", "r²SCAN+rVV10 puts Cu's and Ag's filled d levels too high, so such a compound's gap is typically 0.6 to 1.1 eV too narrow, and can close."], "structure": {"cell": {"a": 27.087, "b": 6.385, "c": 3.535, "beta": 94.25}, "sites": [["Ag", "2a", 0, -0.0046, 0], ["C", "4c", 0.096, 0.2566, 0.0374], ["C", "4c", 0.1107, 0.9201, 0.8397], ["C", "4c", 0.1449, 0.3141, 0.0059], ["C", "4c", 0.1604, 0.9677, 0.7965], ["C", "4c", 0.178, 0.1696, 0.88], ["C", "4c", 0.1917, 0.8086, 0.667], ["O", "2b", 0, 0.3635, 0.5], ["O", "4c", 0.0347, 0.6582, 0.3624], ["N", "2b", 0, 0.559, 0.5], ["N", "4c", 0.0792, 0.0626, 0.9554], ["N", "4c", 0.2159, 0.6745, 0.5613], ["H", "4c", 0.0691, 0.3664, 0.1348], ["H", "4c", 0.0957, 0.7659, 0.7727], ["H", "4c", 0.1571, 0.4707, 0.0823], ["H", "4c", 0.2162, 0.2091, 0.8445]], "relaxed_in": "r²SCAN+rVV10", "starting_structure": "a measured one from the Crystallography Open Database"}, "values": {"electron_mass_mₑ": 2.9, "electron_masses_by_direction_mₑ": {"at 23° from the normal to the ab plane": 1.9, "at 15° from [10−1]": 2.3, "along b": 14}, "electron_density_of_states_mass_mₑ": 3.5, "effective_density_of_conduction_states_at_300_K_per_cm3": 1.7e+20, "conduction_bottom_at": "zone-boundary point k = (1, 0, −0.5)", "distance_to_the_next_conduction_band_eV": 0.06, "hole_mass_mₑ": 5.1, "hole_masses_by_direction_mₑ": {"along c": 2.4, "along b": 5.8, "normal to the bc plane": "over 50"}, "hole_density_of_states_mass_mₑ": 4.7, "effective_density_of_valence_states_at_300_K_per_cm3": 2.5e+20, "valence_top_at": "zone-boundary point k = (1, 0, −0.5)", "distance_to_the_next_valence_band_eV": 0.8}, "ground_state": {"method": "r²SCAN+rVV10", "program": "dft", "energy_above_hull_meV_per_atom": 428, "magnetic_order": "none"}, "notes_on_the_results": {"notes": ["Holes, whose edge lies at the zone-boundary point k = (1, 0, −0.5): 2.42 mₑ along c, 5.84 along b and 13000 normal to the bc plane, with a harmonic mean of 5.13. Their density-of-states mass, with all bands and valleys, is 4.66 mₑ. At the edge's own wavevector, the next band lies 0.99 eV lower. Among the states within 0.1 eV of the edge, that vertical distance falls to about 0.80 eV.", "The remaining notes are on the crystal's structure and ground state.", "Its volume ends 8% smaller than in the measured structure from which it began. The calculation leaves out thermal and zero-point expansion."]}, "run_times": {"this_property": ["r²SCAN+rVV10 single point with band energies, 5 runs (29 atoms, 40 k-points): from 13 s (bands at 52 k-points) to 30 s (bands at 320 k-points) on 16 vCPUs (AMD EPYC), summing to 1.7 min.", "BoltzTraP2, band interpolation and Boltzmann transport (29 atoms, 3 bands, 217 irreducible k-points): 6 s on 4 vCPUs (AMD EPYC).", "Together these used 28 vCPU-minutes."]}}